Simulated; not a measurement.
{"formula": "CsMn3O6", "space_group": "C2", "property": "magnetocrystalline anisotropy and orbital moments", "method": {"name": "r²SCAN with spin–orbit coupling, in the projected form, by second variation, without the spins' canting", "program": "dft", "known_error": "Our tests hardly cover such a crystal, and so don't give its error. r²SCAN has no unique form for spins that can tilt. On 60 random magnets with small cells, in the DFT code but with older PAW data and coarser k-meshes, the spin–orbit part in its multicollinear form, which we trust less, differed from the projected form's by a median of 21%, and had the other sign for 6."}, "notes": ["The anisotropy is for 0 K, and includes the dipolar energy. We haven't tested the orbital moments against measurements.", "The remaining notes are on the crystal's structure and ground state.", "In our tests on oxides, the gap in r²SCAN with a U missed measured ones by 0.5 eV on average, and was about as often too wide as too narrow.", "r²SCAN+U can choose the wrong magnetic order, or give one to a crystal that really has none."], "caution": "Some of these results are doubtful; see the notes after them.", "structure": {"cell": {"a": 5.131, "b": 8.567, "c": 7.266, "beta": 102.57}, "sites": [["Cs", "2a", 0, 0, 0], ["Mn", "2b", 0, 0.1693, 0.5], ["Mn", "2b", 0, 0.5039, 0.5], ["Mn", "2b", 0, 0.8331, 0.5], ["O", "4c", 0.1765, 0.6686, 0.6478], ["O", "4c", 0.2141, 0.3374, 0.6342], ["O", "4c", 0.2135, 1, 0.6337]], "relaxed_in": "r²SCAN+U (U = 1.7 eV on Mn)", "starting_structure": "a guess, made by putting other elements into another crystal's structure, and relaxing or resizing it with learned potentials"}, "values": {"anisotropy_constant_MJ_per_m3": 0.68, "anisotropy_energy_meV_per_magnetic_atom": 0.22, "easy_axis": "[1 0 −1]", "hard_axis": "b", "direction_is_clear_of_the_known_error": null, "orbital_moments_μB": {"spins along [1 0 −1]": {"Mn1": -0.02, "Mn2": -0.013, "Mn3": -0.012, "O1": 0.003}, "spins along [1 0 0.57]": {"Mn1": -0.002, "Mn2": -0.013, "Mn3": -0.013, "O1": 0.003}}}, "ground_state": {"method": "r²SCAN+U", "program": "dft", "energy_above_hull_meV_per_atom": 0, "magnetic_order": "antiferromagnetic"}, "notes_on_the_results": {"notes": ["In the calculated order, spins are parallel out to 2.82 Å, and opposed in all of the Mn1–Mn2 pairs at 2.87 Å and in all of the Mn1–Mn3 pairs at 2.88 Å. An element's sites are numbered as they come in the structure. The real crystal's pattern can be another.", "These values may be far off, even in sign, since it is an insulator whose Mn has 4 of one spin's d orbitals, and none of the other's, over 80% full.", "Spin–orbit coupling is added to the collinear state by second variation. In r²SCAN the spin moments within atomic spheres are Mn1 ±3.28, Mn2 ±2.50, Mn3 ±2.49, O1 ±0.10 μB. This calculation leaves out the U, so its moments and gap differ from the ground state's. Without spin–orbit coupling, and on a rough k-mesh, the gap is about 1.0 eV.", "The easiest direction comes out as [1 0 −1]. Spins along [1 0 0.57] cost 0.222 meV per magnetic atom more, and along b, the hardest, 0.310. The barrier between the first two is K = 0.68 MJ/m³. In our tests on insulators semilocal functionals have missed by as much as this K, so which direction is easiest is in some doubt.", "In meV per magnetic atom, the energy along [1 0 0.57] less that along [1 0 −1] is made of +0.225 from spin–orbit coupling in second variation and −0.003 from the dipolar fields between the atoms (without a sample's shape). Half the change in each element's spin–orbit energy is Cs +0.002, Mn +0.233, O −0.007. That splits what two elements cause together equally between them, and would add up to the first part if second order were exact.", "Orbital moments are means over a site's atoms, projected on orthogonalised (Löwdin) atomic orbitals, in second variation, and positive where parallel to the atom's spin.", "The dipolar part is summed over the spin density of the run without spin–orbit coupling. It leaves out each atom's field on itself, taking an atom to be all the points that lie nearest to it. With touching spheres as the atoms, it would be +0.002 meV per magnetic atom, in place of −0.003.", "In its projected form, r²SCAN sees the spin density only along the direction that is being tested, so a tilt of the spins away from that direction has no exchange field. Symmetry lets the spins cant when they lie along some of these directions. The projected form leaves out the energy of that canting, which can exceed the whole anisotropy, and reverse its sign. Second variation in the multicollinear form, which includes canting but can also give an ion a false anisotropy, above all one of spin ½, would make the whole energy along [1 0 0.57] less that along [1 0 −1] +0.292 meV per magnetic atom, in place of +0.222.", "The finest k-mesh has 400 points, with a smearing of 0.05 eV. The directions are compared by their free energies at that smearing. The PAW data and the cutoff, of 594 eV, are the defaults of the DFT code."]}, "run_times": {"this_property": ["r²SCAN single point, 2 runs (20 atoms, spin-polarised): 11 s (36 k-points) and 11 s (50 k-points) on 8 vCPUs (Intel Xeon).", "NumPy and SciPy, dipolar sum over the spin density: 5 s on 8 vCPUs (Intel Xeon).", "r²SCAN single point with force-theorem magnetic anisotropy, continued from the converged state, 3 runs (20 atoms, 50 k-points, spin-polarised): from 2.3 min to 7.3 min (400-point k-mesh for the non-self-consistent bands) on 8 vCPUs (Intel Xeon), summing to 14 min.", "Together these used 1.9 vCPU-hours."]}}